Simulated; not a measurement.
{"formula": "NiPt", "space_group": "I4_1/amd", "property": "surface energy and work function", "of": {"face": "(1 1 2)", "termination": "NiPt, with NiPt at 2.16 Å beneath it as cut"}, "method": {"name": "r²SCAN on a slab", "program": "dft", "known_error": "In our r²SCAN tests on four faces of Fe and Ni, work functions were 0.25 to 1.0 eV too low, and Fe's mean surface energy matched measurement; other magnets' are untested."}, "notes": ["The slab was started in the crystal's magnetic order, and no other was tried at the face.", "The surface stress is rough: in our test on one face of a metal, it went from 0.8 to 1.9 N/m with the mesh and the thickness.", "The moments are sizes, for each element's outermost atoms, however deep those lie. Each is within a sphere whose radius is about 0.4 of its atom's shortest bond, so a change in that bond at the face changes the value by that alone.", "The cut breaks 32.9 Ni–Pt (2.62 to 2.66 Å), 8.2 Ni–Ni (2.66 Å) and 8.2 Pt–Pt (2.66 Å) bonds per nm², for the two new faces together.", "The slab is bare and stoichiometric. A learned potential (PET-OMat) chose its cut and starting positions, from which r²SCAN relaxed it. A reconstruction may have been missed, and no other thickness was tried.", "The values leave out spin–orbit coupling.", "The remaining notes are on the crystal's structure and ground state.", "r²SCAN can give a metal moments that are too large, or that the real one lacks, and can choose the wrong order."], "caution": "The crystal's structure or ground state is in some doubt; see the notes after the results.", "structure": {"origin_choice": 2, "cell": {"a": 3.712, "c": 7.631}, "sites": [["Ni", "4a", 0, 0.75, 0.125], ["Pt", "4b", 0, 0.25, 0.375]], "relaxed_in": "r²SCAN", "starting_structure": "a calculated one from the Alexandria database", "slab": {"atoms": 20, "thickness_A": 10.8, "surface_cell": {"a": 4.63, "b": 5.25, "gamma": 90.0}}}, "values": {"surface_energy_J_per_m2": 1.74, "work_function_eV": 5.15, "tensile_surface_stress_averaged_over_directions_N_per_m": 2.9, "outer_atoms_move_out_from_slab_middle_A": {"Ni": -0.04, "Pt": 0.01}, "moment_within_spheres_of_topmost_atoms_μB": {"Pt": 0.36, "Ni": 1.05}, "their_moment_within_spheres_in_the_crystal_μB": {"Pt": 0.45, "Ni": 0.9}}, "ground_state": {"method": "r²SCAN", "program": "dft", "energy_above_hull_meV_per_atom": 39, "magnetic_order": "ferromagnetic"}, "notes_on_the_results": {"notes": ["The remaining notes are on the crystal's structure and ground state.", "The crystal lies 39 meV per atom above another structure of this formula, one from the Materials Project in space group P4/mmm."]}, "run_times": {"this_property": ["The learned potential PET-OMat, first guess at the structure, which DFT may not use (4 atoms): 8 s on 4 vCPUs (AMD EPYC).", "The learned potential PET-OMat, screening and relaxations of candidate slabs, 3 runs (at most 96 atoms): from 15 s (1 face) to 84 s (13 faces) on 16 vCPUs, summing to 2.0 min.", "r²SCAN relaxation in a fixed cell, 3 runs (spin-polarised, cell with vacuum): from 26 s (12 atoms, 100 k-points, 5 steps) to 47 s (16 atoms, 100 k-points, 5 steps) on 16 vCPUs, summing to 1.9 min.", "r²SCAN single point, 3 runs (spin-polarised, cell with vacuum): from 24 s (12 atoms, 225 k-points) to 63 s (20 atoms, 132 k-points) on 16 vCPUs (AMD EPYC), summing to 2.1 min.", "r²SCAN single point, 3 runs (4 atoms, spin-polarised): from 82 s (3,825 k-points) to 2.3 min (3,960 k-points) on 4 vCPUs (AMD EPYC), summing to 5.2 min.", "Together these used 2.0 vCPU-hours.", "These runs were for 3 cuts of its faces together."]}}